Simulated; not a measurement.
{"formula": "PbCuScSe3", "space_group": "Cmcm", "property": "orbital make-up of the electronic states", "method": {"name": "r²SCAN, with Löwdin's projections of the states", "program": "our DFT code", "known_error": "In our tests on 61 crystals, our DFT code and VASP agreed within 0.05 eV on a centre and 1 point on a share nine times in ten, but another choice of orbitals often changes a share by 10 to 60% of itself, and typically moves a centre by 0.1 eV, or by 0.3 for an early metal's d and 0.7 for a metal's p."}, "notes": ["Our DFT code projects the states on free atoms' orbitals, made orthogonal by Löwdin's method, and our own script averages over energy, so counts and shares are approximate.", "A shell's centre is the mean energy of the middle 80% of its filled states, over all its element's atoms, and its marks are the means around their 10% and 90% points. Its count includes its share of the bonds, so a formally empty shell has one too.", "Energies are from the valence-band top, and states are counted down to −12 eV, or −17 for Pb 6s, Pb 6p, Sc 3d and Se 4p. A shell may have gaps between its marks, so its centre is a mean and needn't be a level. Weight in a distant band can pull a mark far out, and the centre too.", "The shares of the highest filled and the lowest empty state are means over any states that are degenerate with them. Those within 0.3 eV can differ, since a flatter band nearby can outweigh that state.", "The rest of the states lies in shells that aren't named, such as most elements' outer s, or in no orbital, as between the atoms. Most metals' empty p shells aren't projected on, so their neighbours' counts and shares take in part of that weight.", "The d shell of Sc is wide enough to take in part of the neighbours' states, so its weight in the filled states can be too high.", "These states are calculated without spin–orbit coupling, which would split Pb 6p and Se 4p.", "The remaining notes are on the crystal's structure and ground state.", "r²SCAN puts Cu's and Ag's filled d levels too high, so such a compound's gap is typically 0.6 to 1.1 eV too narrow, and can close.", "With spin–orbit coupling a gap in r²SCAN is usually too narrow, so it needn't be nearer the real one than the gap without."], "values": {"filled_shells": {"Pb 6s": {"electrons_per_atom": 2.0, "centre_eV": -7.98, "lower_mark_eV": -9.4, "upper_mark_eV": -2.8}, "Pb 6p": {"electrons_per_atom": 1.5, "centre_eV": null, "lower_mark_eV": null, "upper_mark_eV": -1.4}, "Cu 3d": {"electrons_per_atom": 9.7, "centre_eV": -2.22, "lower_mark_eV": -3.6, "upper_mark_eV": -0.9}, "Sc 3d": {"electrons_per_atom": 1.7, "centre_eV": null, "lower_mark_eV": null, "upper_mark_eV": -1.0}, "Se 4p": {"electrons_per_atom": 4.8, "centre_eV": -3.02, "lower_mark_eV": -5.0, "upper_mark_eV": -0.9}}, "shares_within_0.3_eV_of_the_valence_band_top_percent": {"Se 4p": 60, "Cu 3d": 31, "Sc 3d": 3, "Pb 6p": 3, "Pb 6s": 2, "the rest": 2}, "shares_within_0.3_eV_of_the_conduction_band_bottom_percent": {"Sc 3d": 44, "Pb 6p": 36, "Se 4p": 8, "Cu 3d": 3, "the rest": 9}, "shares_of_the_highest_filled_state_percent": {"Se 4p": 67, "Cu 3d": 32, "the rest": 1}, "shares_of_the_lowest_empty_state_percent": {"Sc 3d": 45, "Pb 6p": 37, "Se 4p": 6, "Cu 3d": 2, "the rest": 10}}, "structure": {"cell": {"a": 3.948, "b": 13.455, "c": 10.164}, "sites": [["Pb", "4c", 0, 0.2434, 0.25], ["Cu", "4c", 0, 0.532, 0.25], ["Sc", "4a", 0, 0, 0], ["Se", "4c", 0, 0.9238, 0.25], ["Se", "8f", 0, 0.3647, 0.556]], "relaxed_in": "r²SCAN", "starting_structure": "a calculated one, made by putting other elements into a structure from the Materials Project or the Crystallography Open Database and relaxing it with the learned potential PET-OMat"}, "ground_state": {"method": "r²SCAN", "program": "our DFT code", "energy_above_hull_meV_per_atom": 2, "magnetic_order": "none"}, "notes_on_the_results": {"notes": ["Part of Pb 6p lies far down, among the s bands, which pull its lower mark down to −13.0 eV, and can pull its centre too, which comes out at −4.67 eV, so neither is given as a value.", "Part of Sc 3d lies far down, among the s bands, which pull its lower mark down to −8.7 eV, and can pull its centre too, which comes out at −2.83 eV, so neither is given as a value."]}, "run_times": {"this_property": ["Our DFT code, r²SCAN single point with density of states (12 atoms, 147 k-points, 1,350-point k-mesh for the density of states): 27 s on 16 vCPUs (AMD EPYC)."]}}